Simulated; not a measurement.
{"material": "amorphous B₀.₆Al₀.₄O₁.₅ on Si", "family": "amorphous insulators on silicon, germanium and other cubic channels", "design": {"channel": "Si", "host": "B", "guest": "Al", "share": 0.4, "nitrogen": 0}, "what": "one periodic stack of amorphous B₀.₆Al₀.₄O₁.₅ and Si(001), with two interfaces", "formula": "Al23B35O103Si88", "method": "A stack is periodic, with two abrupt interfaces on Si(001), and has no native oxide, interlayer, hydrogen or fixed charge. The insulator has just enough extra anions to take the electrons of the faces' cut bonds. The insulator was melted and quenched between the faces by the learned potential PET-MAD, with every mass set to 25 u, under restraints that keep the channel whole, its back bonds free of anions, the anions apart and the film unpolarised. Then r²SCAN relaxed it for up to about eight steps at one k-point, with the channel's inner planes held, and lined up the two sides by the potentials at their atoms. The insulator's edges are medians over 6 cells of the glass alone, which PET-MAD quenched and r²SCAN relaxed. They are from PBE0 with 1/ε∞ of exact exchange, in one snapshot of PET-MAD's zero-point and 300 K vibrations. The channel's edges are HSE06's at r²SCAN's lattice, with the valence edge raised as spin–orbit coupling raises r²SCAN's. The code is our DFT code, but for the channel's lattice and spin–orbit shift and the glass's ε∞, which are VASP's.", "check_against_measurements": {"summary": "This method failed its check, against internal photoemission from one group on 12 channels and photoemission from seven groups on silicon. Between channels, a change in the insulator's conduction edge over the channel's valence edge was 0.68 eV off (root mean square), where 0.5 was allowed and predicting no change gives 0.70. A change of insulator was 0.69 eV off for electrons, against 0.64, and 0.87 for holes, against 0.92. Without silica, both were about twice as far off as predicting no change. Against internal photoemission, the conduction edges of insulators other than silica lay 0.5 eV too low on silicon, on average, and 0.5 eV too high on germanium. Barriers for holes were 0.7 eV too high on average, and Al₂O₃'s and HfO₂'s on silicon 0.9 to 2.3 eV too high. Nine of the alloy channels weren't compared, SiGe among them. The channel's gap, which the barrier for electrons subtracts, is unchecked, as are the density, the permittivity and the bonds.", "properties": {}}, "caveats": ["The potential feels no long-range field, and it sets where the ions near the interface end up, and so the interface's dipole. Melting eight pairs again in r²SCAN moved their mean barriers by up to 0.7 eV, and the standard errors leave that out.", "A stack has a gap if r²SCAN gives it over 0.3 eV at its one k-point. The others are averaged in, and the mean is unsound if they are the majority.", "By our own rule, a cell is partly crystallised if its cations' strongest Bragg peak is over half a perfect crystal's. Glassy ones have 0.15 to 0.4 of it, and some lie between.", "The hybrid's gaps of these glasses can miss those of real films by about 2 eV either way. Silica's is 9.9 eV against a measured 8.9 (Afanas'ev and Stesmans, 2000)."], "this_stack": {"electron_barrier_ev": 2.462, "hole_barrier_ev": 5.241, "r2scan_gap_at_one_k_point_ev": 1.303}, "mean_of_all_stacks": {"electron_barrier_ev": 2.439, "hole_barrier_ev": 5.264, "percent_with_a_gap": 90.0}, "partly_crystallised": false, "strongest_bragg_peak_of_the_cations": 0.134, "mean_atom_of_the_channel_faces": {"bonds_to_insulator_anions": 2.0, "bonds_to_insulator_cations": 0.0, "bonds_along_the_face": 0.0, "share_with_under_four_bonds": 0.0}, "largest_force_left_ev_angstrom": 0.045, "quench_ps": 14.1, "structure_from_learned_potential": {"lattice_angstrom": [[10.88, 0.0, 0.0], [0.0, 10.88, 0.0], [0.0, 0.0, 32.961]], "sites_fractional": [["Si", 0.998, 0.0281, 0.4167], ["Si", 0.2546, 0.2672, 0.4135], ["Si", 0.0194, 0.5061, 0.4077], ["Si", 0.2898, 0.8031, 0.4184], ["Si", 0.4984, 0.9992, 0.4021], ["Si", 0.6939, 0.2127, 0.4142], ["Si", 0.4662, 0.4738, 0.4053], ["Si", 0.7323, 0.7321, 0.4086], ["Si", 0.1246, 0.3703, 0.3676], ["Si", 0.3624, 0.1275, 0.37], ["Si", 0.1228, 0.8837, 0.3775], ["Si", 0.3668, 0.6383, 0.3739], ["Si", 0.6183, 0.3685, 0.3698], ["Si", 0.8595, 0.1281, 0.3737], ["Si", 0.6257, 0.8684, 0.3665], ["Si", 0.8803, 0.6265, 0.3708], ["Si", 0.9922, 0.2458, 0.3305], ["Si", 0.2419, 0.998, 0.3305], ["Si", 0.0046, 0.7557, 0.3319], ["Si", 0.2505, 0.5041, 0.3303], ["Si", 0.4946, 0.2468, 0.3287], ["Si", 0.7517, 0.9991, 0.3293], ["Si", 0.4956, 0.7449, 0.3288], ["Si", 0.7512, 0.4977, 0.3311], ["Si", 0.125, 0.125, 0.2888], ["Si", 0.375, 0.375, 0.2888], ["Si", 0.125, 0.625, 0.2888], ["Si", 0.375, 0.875, 0.2888], ["Si", 0.625, 0.125, 0.2888], ["Si", 0.875, 0.375, 0.2888], ["Si", 0.625, 0.625, 0.2888], ["Si", 0.875, 0.875, 0.2888], ["Si", 0.0, 0.0, 0.2476], ["Si", 0.25, 0.25, 0.2476], ["Si", 0.0, 0.5, 0.2476], ["Si", 0.25, 0.75, 0.2476], ["Si", 0.5, 0.0, 0.2476], ["Si", 0.75, 0.25, 0.2476], ["Si", 0.5, 0.5, 0.2476], ["Si", 0.75, 0.75, 0.2476], ["Si", 0.125, 0.375, 0.2063], ["Si", 0.375, 0.125, 0.2063], ["Si", 0.125, 0.875, 0.2063], ["Si", 0.375, 0.625, 0.2063], ["Si", 0.625, 0.375, 0.2063], ["Si", 0.875, 0.125, 0.2063], ["Si", 0.625, 0.875, 0.2063], ["Si", 0.875, 0.625, 0.2063], ["Si", 0.0, 0.25, 0.165], ["Si", 0.25, 0.0, 0.165], ["Si", 0.0, 0.75, 0.165], ["Si", 0.25, 0.5, 0.165], ["Si", 0.5, 0.25, 0.165], ["Si", 0.75, 0.0, 0.165], ["Si", 0.5, 0.75, 0.165], ["Si", 0.75, 0.5, 0.165], ["Si", 0.125, 0.125, 0.1238], ["Si", 0.375, 0.375, 0.1238], ["Si", 0.125, 0.625, 0.1238], ["Si", 0.375, 0.875, 0.1238], ["Si", 0.625, 0.125, 0.1238], ["Si", 0.875, 0.375, 0.1238], ["Si", 0.625, 0.625, 0.1238], ["Si", 0.875, 0.875, 0.1238], ["Si", 0.0041, 0.9954, 0.0802], ["Si", 0.2474, 0.2539, 0.0828], ["Si", 0.9994, 0.4999, 0.0809], ["Si", 0.2497, 0.7489, 0.0816], ["Si", 0.5034, 0.9994, 0.082], ["Si", 0.7532, 0.2486, 0.0794], ["Si", 0.507, 0.4931, 0.0833], ["Si", 0.7497, 0.7534, 0.084], ["Si", 0.1281, 0.3792, 0.0385], ["Si", 0.3739, 0.1255, 0.0437], ["Si", 0.124, 0.8621, 0.0363], ["Si", 0.385, 0.6235, 0.045], ["Si", 0.6271, 0.3739, 0.0373], ["Si", 0.8854, 0.1268, 0.0376], ["Si", 0.6368, 0.8815, 0.0406], ["Si", 0.8684, 0.6287, 0.0427], ["Si", 0.0373, 0.2261, 0.9959], ["Si", 0.2386, 0.0148, 0.0021], ["Si", 0.9676, 0.7562, 0.9946], ["Si", 0.2807, 0.4904, 0.0014], ["Si", 0.4704, 0.2681, 0.0006], ["Si", 0.7821, 0.9826, 0.9962], ["Si", 0.5255, 0.7335, 0.0051], ["Si", 0.7293, 0.5296, 0.9985], ["O", 0.7751, 0.1947, 0.7459], ["O", 0.9674, 0.7473, 0.4669], ["O", 0.4478, 0.8121, 0.9721], ["O", 0.1191, 0.5734, 0.4361], ["O", 0.4853, 0.7651, 0.7772], ["B", 0.5814, 0.6647, 0.8538], ["O", 0.8122, 0.0874, 0.5162], ["O", 0.3252, 0.6923, 0.9073], ["Al", 0.6157, 0.4131, 0.5192], ["O", 0.2681, 0.8034, 0.6628], ["O", 0.5077, 0.4862, 0.4536], ["O", 0.7426, 0.329, 0.5384], ["O", 0.6569, 0.4341, 0.8613], ["B", 0.1563, 0.8232, 0.8427], ["B", 0.1901, 0.2095, 0.5745], ["B", 0.3109, 0.94, 0.8015], ["O", 0.1096, 0.0823, 0.5187], ["Al", 0.3329, 0.3358, 0.5106], ["O", 0.8863, 0.763, 0.8679], ["B", 0.806, 0.6679, 0.8647], ["O", 0.8335, 0.5561, 0.8836], ["O", 0.4041, 0.9024, 0.4259], ["B", 0.089, 0.3405, 0.9239], ["O", 0.4175, 0.8844, 0.9062], ["B", 0.7515, 0.1072, 0.9191], ["O", 0.1382, 0.2914, 0.813], ["Al", 0.1047, 0.19, 0.482], ["O", 0.9847, 0.6784, 0.9535], ["O", 0.2303, 0.2939, 0.5488], ["O", 0.6216, 0.6317, 0.9852], ["O", 0.69, 0.1818, 0.8276], ["B", 0.8687, 0.8187, 0.6436], ["B", 0.0044, 0.7857, 0.8598], ["O", 0.4007, 0.112, 0.5359], ["O", 0.0982, 0.1313, 0.4324], ["O", 0.1291, 0.7395, 0.5957], ["O", 0.4338, 0.1433, 0.6661], ["O", 0.3428, 0.9111, 0.7585], ["Al", 0.7145, 0.2493, 0.5857], ["Al", 0.3234, 0.3432, 0.8867], ["O", 0.6418, 0.3694, 0.6167], ["B", 0.5442, 0.2183, 0.9191], ["O", 0.4372, 0.4482, 0.6239], ["O", 0.5386, 0.4844, 0.5628], ["O", 0.9583, 0.5046, 0.4998], ["O", 0.3567, 0.4914, 0.5203], ["B", 0.3432, 0.0438, 0.5667], ["O", 0.8731, 0.5936, 0.6906], ["Al", 0.1229, 0.7489, 0.6479], ["B", 0.1706, 0.5304, 0.692], ["B", 0.046, 0.2266, 0.7916], ["O", 0.5414, 0.7141, 0.889], ["O", 0.8121, 0.3686, 0.7009], ["Al", 0.5743, 0.0974, 0.6875], ["Al", 0.7836, 0.8036, 0.5643], ["O", 0.3696, 0.4804, 0.9067], ["O", 0.2389, 0.7696, 0.4624], ["O", 0.3717, 0.9281, 0.5736], ["O", 0.1928, 0.2864, 0.9097], ["B", 0.8568, 0.9925, 0.4959], ["O", 0.456, 0.5578, 0.7602], ["O", 0.4969, 0.2898, 0.5154], ["O", 0.1108, 0.8783, 0.539], ["O", 0.6771, 0.2251, 0.6817], ["O", 0.6754, 0.538, 0.4925], ["O", 0.7026, 0.6807, 0.8428], ["B", 0.3904, 0.8943, 0.9467], ["O", 0.5875, 0.1646, 0.5696], ["B", 0.483, 0.6418, 0.7879], ["O", 0.2975, 0.3406, 0.7634], ["O", 0.8545, 0.1861, 0.598], ["O", 0.5466, 0.3106, 0.789], ["B", 0.4216, 0.5549, 0.5474], ["Al", 0.3824, 0.0743, 0.7559], ["O", 0.3351, 0.0602, 0.8066], ["B", 0.3159, 0.5758, 0.9241], ["O", 0.0095, 0.2767, 0.9509], ["O", 0.9712, 0.2848, 0.493], ["O", 0.0555, 0.4568, 0.915], ["O", 0.9877, 0.3656, 0.6448], ["O", 0.3636, 0.3693, 0.4114], ["O", 0.2523, 0.5692, 0.9607], ["O", 0.0673, 0.8985, 0.8601], ["O", 0.445, 0.7978, 0.7066], ["O", 0.0592, 0.2213, 0.7502], ["O", 0.6398, 0.6228, 0.4243], ["O", 0.6622, 0.1957, 0.9089], ["B", 0.7661, 0.6275, 0.6751], ["O", 0.8201, 0.88, 0.6105], ["B", 0.5392, 0.4357, 0.6025], ["Al", 0.1111, 0.682, 0.4754], ["Al", 0.6446, 0.8492, 0.635], ["O", 0.8393, 0.8726, 0.5127], ["O", 0.9188, 0.9986, 0.4595], ["Al", 0.4544, 0.4028, 0.7571], ["O", 0.2646, 0.8499, 0.8244], ["O", 0.856, 0.3441, 0.8677], ["O", 0.8571, 0.6666, 0.5602], ["O", 0.335, 0.359, 0.8336], ["O", 0.4979, 0.2045, 0.9566], ["O", 0.6663, 0.5566, 0.668], ["Al", 0.6467, 0.1833, 0.7763], ["B", 0.7674, 0.2536, 0.7109], ["O", 0.9807, 0.8192, 0.6579], ["O", 0.4087, 0.6689, 0.5592], ["O", 0.4742, 0.2593, 0.8859], ["O", 0.954, 0.1746, 0.8124], ["B", 0.5018, 0.1837, 0.5414], ["O", 0.1013, 0.4386, 0.7128], ["B", 0.9585, 0.4076, 0.4765], ["O", 0.2482, 0.1052, 0.5873], ["O", 0.9993, 0.0294, 0.5777], ["Al", 0.9531, 0.4582, 0.6867], ["O", 0.8093, 0.4842, 0.9605], ["O", 0.5017, 0.6128, 0.8273], ["B", 0.9673, 0.1435, 0.5904], ["O", 0.3075, 0.9769, 0.9599], ["O", 0.8781, 0.8734, 0.984], ["B", 0.0213, 0.365, 0.6066], ["O", 0.507, 0.3839, 0.7042], ["O", 0.097, 0.7093, 0.8436], ["B", 0.4238, 0.8159, 0.746], ["Al", 0.9757, 0.5705, 0.5479], ["Al", 0.8143, 0.2378, 0.5009], ["O", 0.1361, 0.1154, 0.9891], ["O", 0.6237, 0.8165, 0.5792], ["B", 0.428, 0.7586, 0.8995], ["Al", 0.8471, 0.1912, 0.8505], ["Al", 0.4597, 0.8, 0.5828], ["O", 0.6351, 0.9772, 0.6637], ["O", 0.5385, 0.0984, 0.7433], ["O", 0.1062, 0.6641, 0.5299], ["O", 0.7612, 0.7518, 0.6603], ["O", 0.294, 0.534, 0.6937], ["O", 0.7283, 0.269, 0.4584], ["B", 0.8622, 0.7962, 0.476], ["O", 0.2738, 0.2949, 0.6763], ["O", 0.2413, 0.2757, 0.4679], ["B", 0.0767, 0.996, 0.5462], ["O", 0.5952, 0.0987, 0.4242], ["O", 0.7624, 0.801, 0.4515], ["O", 0.3729, 0.3769, 0.9896], ["Al", 0.6554, 0.3976, 0.6749], ["O", 0.7313, 0.0439, 0.9547], ["Al", 0.3813, 0.4223, 0.6719], ["B", 0.3889, 0.7978, 0.6686], ["Al", 0.9323, 0.5413, 0.9316], ["B", 0.3345, 0.1841, 0.6847], ["B", 0.1188, 0.7647, 0.557], ["B", 0.7777, 0.4359, 0.8704], ["B", 0.2531, 0.33, 0.8052], ["Al", 0.1798, 0.2939, 0.7263], ["O", 0.0187, 0.4493, 0.5784], ["O", 0.067, 0.2337, 0.5926], ["O", 0.1009, 0.5996, 0.6675], ["O", 0.9401, 0.4078, 0.4358], ["O", 0.2835, 0.137, 0.72], ["O", 0.4774, 0.7917, 0.6371], ["Al", 0.5821, 0.3021, 0.8445], ["O", 0.8415, 0.0913, 0.8925], ["B", 0.6128, 0.5549, 0.4581]]}, "structure_after_r2scan": {"lattice_angstrom": [[10.88, 0.0, 0.0], [0.0, 10.88, 0.0], [0.0, 0.0, 32.961]], "sites_fractional": [["Si", 0.9948, 0.0225, 0.416], ["Si", 0.2578, 0.2713, 0.4152], ["Si", 0.0182, 0.5041, 0.4088], ["Si", 0.2909, 0.8026, 0.4192], ["Si", 0.4964, 0.9993, 0.4031], ["Si", 0.6902, 0.2113, 0.4138], ["Si", 0.4732, 0.4686, 0.4099], ["Si", 0.7309, 0.7361, 0.4082], ["Si", 0.1264, 0.3718, 0.3687], ["Si", 0.3613, 0.1291, 0.3712], ["Si", 0.1236, 0.8809, 0.3777], ["Si", 0.3722, 0.6347, 0.3774], ["Si", 0.6167, 0.3672, 0.3701], ["Si", 0.8571, 0.1264, 0.3743], ["Si", 0.6229, 0.8702, 0.3663], ["Si", 0.8796, 0.6264, 0.372], ["Si", 0.9935, 0.2455, 0.3311], ["Si", 0.2419, 0.9992, 0.3308], ["Si", 0.0042, 0.754, 0.3318], ["Si", 0.2538, 0.5049, 0.3313], ["Si", 0.4927, 0.2464, 0.3288], ["Si", 0.7506, 0.9987, 0.329], ["Si", 0.4946, 0.7424, 0.3294], ["Si", 0.7505, 0.4977, 0.3313], ["Si", 0.125, 0.125, 0.2888], ["Si", 0.375, 0.375, 0.2888], ["Si", 0.125, 0.625, 0.2888], ["Si", 0.375, 0.875, 0.2888], ["Si", 0.625, 0.125, 0.2888], ["Si", 0.875, 0.375, 0.2888], ["Si", 0.625, 0.625, 0.2888], ["Si", 0.875, 0.875, 0.2888], ["Si", 0.0, 0.0, 0.2476], ["Si", 0.25, 0.25, 0.2476], ["Si", 0.0, 0.5, 0.2476], ["Si", 0.25, 0.75, 0.2476], ["Si", 0.5, 0.0, 0.2476], ["Si", 0.75, 0.25, 0.2476], ["Si", 0.5, 0.5, 0.2476], ["Si", 0.75, 0.75, 0.2476], ["Si", 0.125, 0.375, 0.2063], ["Si", 0.375, 0.125, 0.2063], ["Si", 0.125, 0.875, 0.2063], ["Si", 0.375, 0.625, 0.2063], ["Si", 0.625, 0.375, 0.2063], ["Si", 0.875, 0.125, 0.2063], ["Si", 0.625, 0.875, 0.2063], ["Si", 0.875, 0.625, 0.2063], ["Si", 0.0, 0.25, 0.165], ["Si", 0.25, 0.0, 0.165], ["Si", 0.0, 0.75, 0.165], ["Si", 0.25, 0.5, 0.165], ["Si", 0.5, 0.25, 0.165], ["Si", 0.75, 0.0, 0.165], ["Si", 0.5, 0.75, 0.165], ["Si", 0.75, 0.5, 0.165], ["Si", 0.125, 0.125, 0.1238], ["Si", 0.375, 0.375, 0.1238], ["Si", 0.125, 0.625, 0.1238], ["Si", 0.375, 0.875, 0.1238], ["Si", 0.625, 0.125, 0.1238], ["Si", 0.875, 0.375, 0.1238], ["Si", 0.625, 0.625, 0.1238], ["Si", 0.875, 0.875, 0.1238], ["Si", 0.0037, 0.9952, 0.0805], ["Si", 0.2478, 0.2544, 0.0828], ["Si", 0.9995, 0.5, 0.0814], ["Si", 0.2495, 0.7491, 0.0821], ["Si", 0.5038, 0.9993, 0.0825], ["Si", 0.7534, 0.2483, 0.0801], ["Si", 0.5066, 0.4933, 0.0836], ["Si", 0.7488, 0.7544, 0.0841], ["Si", 0.1278, 0.3807, 0.0384], ["Si", 0.3759, 0.1257, 0.0442], ["Si", 0.1238, 0.8619, 0.0368], ["Si", 0.3846, 0.6243, 0.0456], ["Si", 0.628, 0.3737, 0.0381], ["Si", 0.8845, 0.127, 0.038], ["Si", 0.6354, 0.8825, 0.0405], ["Si", 0.8688, 0.6289, 0.0436], ["Si", 0.0383, 0.2247, 0.9975], ["Si", 0.2399, 0.0147, 0.0041], ["Si", 0.9673, 0.7566, 0.9964], ["Si", 0.283, 0.4903, 0.0023], ["Si", 0.4719, 0.2691, 0.0018], ["Si", 0.7825, 0.9821, 0.9973], ["Si", 0.5254, 0.7326, 0.006], ["Si", 0.7295, 0.5299, 0.0004], ["O", 0.7746, 0.1886, 0.7446], ["O", 0.9673, 0.7438, 0.4682], ["O", 0.4469, 0.8053, 0.9714], ["O", 0.1177, 0.5661, 0.4388], ["O", 0.4889, 0.7485, 0.7779], ["B", 0.5848, 0.6601, 0.8564], ["O", 0.801, 0.0831, 0.515], ["O", 0.3233, 0.689, 0.9059], ["Al", 0.6078, 0.4101, 0.5114], ["O", 0.2743, 0.7849, 0.6647], ["O", 0.5334, 0.474, 0.4583], ["O", 0.7326, 0.3281, 0.5356], ["O", 0.6703, 0.4176, 0.8614], ["B", 0.1597, 0.8073, 0.8411], ["B", 0.1908, 0.203, 0.5744], ["B", 0.3111, 0.9243, 0.7977], ["O", 0.1111, 0.0777, 0.5196], ["Al", 0.3264, 0.3324, 0.5095], ["O", 0.8943, 0.7502, 0.8709], ["B", 0.8134, 0.6546, 0.8672], ["O", 0.8444, 0.5411, 0.8841], ["O", 0.4041, 0.9032, 0.4279], ["B", 0.0909, 0.3359, 0.9252], ["O", 0.4117, 0.8829, 0.9067], ["B", 0.7504, 0.0994, 0.9187], ["O", 0.1345, 0.2741, 0.811], ["Al", 0.0968, 0.1795, 0.4808], ["O", 0.9861, 0.6759, 0.9556], ["O", 0.2362, 0.2902, 0.551], ["O", 0.6221, 0.631, 0.9864], ["O", 0.6988, 0.1659, 0.8264], ["B", 0.8734, 0.8083, 0.6429], ["B", 0.0112, 0.7716, 0.8612], ["O", 0.3988, 0.1024, 0.5365], ["O", 0.0955, 0.1242, 0.4316], ["O", 0.1433, 0.7277, 0.5958], ["O", 0.4403, 0.1381, 0.6638], ["O", 0.3514, 0.8947, 0.7556], ["Al", 0.7102, 0.2524, 0.5829], ["Al", 0.3221, 0.3404, 0.886], ["O", 0.6425, 0.3705, 0.6159], ["B", 0.5422, 0.2142, 0.9191], ["O", 0.4412, 0.4491, 0.6252], ["O", 0.5317, 0.4743, 0.5608], ["O", 0.9525, 0.4946, 0.5012], ["O", 0.3515, 0.4884, 0.5188], ["B", 0.3427, 0.0362, 0.5675], ["O", 0.8757, 0.5862, 0.6931], ["Al", 0.1297, 0.7347, 0.6476], ["B", 0.1724, 0.5172, 0.6935], ["B", 0.0472, 0.2042, 0.7891], ["O", 0.5407, 0.7165, 0.8898], ["O", 0.8154, 0.3609, 0.6995], ["Al", 0.5785, 0.0903, 0.6859], ["Al", 0.7863, 0.8, 0.5638], ["O", 0.3686, 0.4771, 0.9062], ["O", 0.2389, 0.7697, 0.4635], ["O", 0.3739, 0.922, 0.5764], ["O", 0.1937, 0.282, 0.91], ["B", 0.8523, 0.9894, 0.4959], ["O", 0.4508, 0.5396, 0.7647], ["O", 0.4886, 0.2828, 0.5139], ["O", 0.1099, 0.8734, 0.542], ["O", 0.6797, 0.2182, 0.68], ["O", 0.6843, 0.5522, 0.497], ["O", 0.7075, 0.6711, 0.8474], ["B", 0.3888, 0.8911, 0.9476], ["O", 0.5807, 0.1673, 0.57], ["B", 0.4847, 0.6264, 0.7905], ["O", 0.2988, 0.3199, 0.7627], ["O", 0.8514, 0.1898, 0.5955], ["O", 0.5482, 0.2949, 0.7912], ["B", 0.4195, 0.5481, 0.546], ["Al", 0.3841, 0.0601, 0.7528], ["O", 0.3302, 0.0451, 0.8028], ["B", 0.3158, 0.5729, 0.9238], ["O", 0.0102, 0.2725, 0.9519], ["O", 0.9648, 0.2755, 0.493], ["O", 0.0598, 0.4541, 0.918], ["O", 0.993, 0.359, 0.6449], ["O", 0.3684, 0.3701, 0.4227], ["O", 0.2575, 0.5692, 0.9611], ["O", 0.0797, 0.881, 0.8632], ["O", 0.4545, 0.7713, 0.7064], ["O", 0.0635, 0.1986, 0.7478], ["O", 0.6384, 0.6293, 0.4269], ["O", 0.6572, 0.1833, 0.9059], ["B", 0.7696, 0.6198, 0.6766], ["O", 0.8208, 0.8737, 0.6114], ["B", 0.5378, 0.4333, 0.6011], ["Al", 0.1123, 0.681, 0.4754], ["Al", 0.6495, 0.8403, 0.6345], ["O", 0.8383, 0.8691, 0.5133], ["O", 0.9212, 0.9966, 0.461], ["Al", 0.455, 0.3857, 0.759], ["O", 0.2628, 0.8333, 0.8196], ["O", 0.8701, 0.3295, 0.8653], ["O", 0.8642, 0.6651, 0.5635], ["O", 0.3256, 0.3533, 0.8328], ["O", 0.5038, 0.2076, 0.9574], ["O", 0.6681, 0.5507, 0.6709], ["Al", 0.649, 0.172, 0.7759], ["B", 0.7697, 0.2469, 0.7094], ["O", 0.9866, 0.8058, 0.6561], ["O", 0.4107, 0.6623, 0.5587], ["O", 0.473, 0.2563, 0.8858], ["O", 0.957, 0.1492, 0.81], ["B", 0.4958, 0.1803, 0.541], ["O", 0.1026, 0.4244, 0.7139], ["B", 0.9551, 0.4, 0.4769], ["O", 0.2453, 0.0968, 0.5877], ["O", 0.992, 0.0274, 0.5767], ["Al", 0.957, 0.4519, 0.6864], ["O", 0.809, 0.4832, 0.962], ["O", 0.5096, 0.6028, 0.8297], ["B", 0.9628, 0.1431, 0.5883], ["O", 0.3103, 0.9758, 0.9621], ["O", 0.8775, 0.8727, 0.9844], ["B", 0.0231, 0.3596, 0.6062], ["O", 0.5099, 0.3752, 0.7054], ["O", 0.0961, 0.6957, 0.8407], ["B", 0.4319, 0.7962, 0.7452], ["Al", 0.9753, 0.565, 0.5476], ["Al", 0.8061, 0.2336, 0.4996], ["O", 0.1381, 0.1153, 0.9907], ["O", 0.6266, 0.811, 0.5791], ["B", 0.4253, 0.758, 0.8996], ["Al", 0.8558, 0.1752, 0.8493], ["Al", 0.4624, 0.7927, 0.5823], ["O", 0.6362, 0.9637, 0.6652], ["O", 0.5405, 0.0894, 0.7418], ["O", 0.1053, 0.6596, 0.53], ["O", 0.7661, 0.742, 0.6603], ["O", 0.2949, 0.5218, 0.6965], ["O", 0.7196, 0.2733, 0.4582], ["B", 0.8626, 0.795, 0.4758], ["O", 0.2789, 0.287, 0.6757], ["O", 0.2312, 0.269, 0.4689], ["B", 0.075, 0.9918, 0.5468], ["O", 0.5936, 0.097, 0.4259], ["O", 0.7648, 0.8063, 0.4509], ["O", 0.3745, 0.3769, 0.9901], ["Al", 0.6559, 0.3911, 0.6741], ["O", 0.7301, 0.0439, 0.9555], ["Al", 0.3857, 0.4166, 0.6728], ["B", 0.3959, 0.7792, 0.6687], ["Al", 0.9359, 0.5368, 0.9348], ["B", 0.339, 0.1747, 0.6821], ["B", 0.1222, 0.7572, 0.5578], ["B", 0.7915, 0.4213, 0.8696], ["B", 0.2493, 0.3153, 0.8042], ["Al", 0.1819, 0.2776, 0.7249], ["O", 0.0212, 0.446, 0.5789], ["O", 0.0662, 0.2286, 0.5919], ["O", 0.1024, 0.5872, 0.6693], ["O", 0.94, 0.4022, 0.4362], ["O", 0.2862, 0.1208, 0.716], ["O", 0.4821, 0.7794, 0.6368], ["Al", 0.595, 0.2833, 0.8469], ["O", 0.8427, 0.083, 0.8929], ["B", 0.6274, 0.5621, 0.4614]]}, "definitions": "The barrier for holes is the channel's valence edge less the insulator's, and that for electrons is the insulator's conduction edge less the channel's. By our own rule, the glass's valence edge passes over one filled level for every 20 anions, which in oxides usually puts it 0.2 to 0.7 eV under the highest, and with nitrogen can put it further. Its conduction edge passes over up to as many empty levels that are spread over fewer than ten atoms.", "run_times": ["r²SCAN and HSE06 on the channel's crystal in our DFT code (8 atoms): 26 s on 16 vCPUs (Intel Xeon).", "melt, quench and vibrations of the glass with PET-MAD, 6 runs (125 atoms): 2,730 to 4,845 s each on 4 vCPUs (AMD EPYC).", "r²SCAN relaxation of the glass in our DFT code, 6 runs (125 atoms): 120 to 436 s each on 16 vCPUs (AMD EPYC, Intel Xeon).", "levels of the glass in our DFT code, once with HSE06 and twice with dielectric-dependent PBE0, 6 runs (125 atoms): 251 to 324 s each on 16 vCPUs (AMD EPYC, Intel Xeon).", "melt and quench of the insulator on the channel with PET-MAD, 10 runs (249 atoms): 759 to 1,491 s each on 16 vCPUs (AMD EPYC, Intel Xeon).", "r²SCAN relaxation of the stack in our DFT code, 10 runs (249 atoms): 103 to 254 s each on 16 vCPUs (AMD EPYC, Intel Xeon)."]}